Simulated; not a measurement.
{"formula": "Sc6Zr3In", "space_group": "P2_1/m", "property": "electric field gradients and quadrupole couplings", "method": {"name": "r²SCAN", "program": "dft", "known_error": "In our tests on 74 crystals, none a known magnet or with a U, 83 quadrupole couplings lay typically 10% from the measured ones, but small ones can be far off, and in four salts with nearly degenerate d orbitals Fe's Mössbauer splittings were mostly 1.6 to 3 times too large."}, "notes": ["The gradients are for atoms at rest. Vzz is the tensor's principal value of largest size. A coupling is the size of eQVzz/h, for the isotope's tabulated quadrupole moment Q (Stone, IAEA, INDC(NDS)-0833, 2021). A site's number counts its element's sites in the structure's order.", "Spin–orbit coupling is left out, which can move the gradients at and beside In. In our tests it moved some heavy elements' by next to nothing, and Bi's in Bi₂Se₃ by over half.", "The gradients are those of the magnetic state, whose order, uneven filling of the orbitals or slight distortion can give a site a gradient or an asymmetry that the structure's symmetry forbids. Where it makes a site's atoms differ, the largest is given. An NQR line leaves out the hyperfine field of that order, which would split it."], "caution": "Some of these results are doubtful; see the notes after them.", "structure": {"cell": {"a": 10.174, "b": 3.202, "c": 15.353, "beta": 108.43}, "sites": [["Sc", "2e", 0.0373, 0.25, 0.0983], ["Sc", "2e", 0.1471, 0.25, 0.8006], ["Sc", "2e", 0.4322, 0.25, 0.389], ["Sc", "2e", 0.5584, 0.25, 0.1048], ["Sc", "2e", 0.6669, 0.25, 0.8161], ["Sc", "2e", 0.7484, 0.25, 0.5005], ["Zr", "2e", 0.2565, 0.25, 0.9975], ["Zr", "2e", 0.8547, 0.25, 0.6982], ["Zr", "2e", 0.9665, 0.25, 0.4004], ["In", "2e", 0.3513, 0.25, 0.6927]], "relaxed_in": "r²SCAN", "starting_structure": "a calculated one from the Alexandria database"}, "values": {"sites": {"Sc1": {"Vzz_1e21_V_per_m2": 1.95, "asymmetry": 0.42, "isotope": "45Sc", "quadrupole_coupling_size_MHz": 10.4, "highest_NQR_line_MHz": 2.18}, "Sc2": {"Vzz_1e21_V_per_m2": 1.08, "asymmetry": 0.9, "isotope": "45Sc", "quadrupole_coupling_size_MHz": 5.72, "highest_NQR_line_MHz": 1.12}, "Sc3": {"Vzz_1e21_V_per_m2": 1.28, "asymmetry": 0.69, "isotope": "45Sc", "quadrupole_coupling_size_MHz": 6.81, "highest_NQR_line_MHz": 1.39}, "Sc4": {"Vzz_1e21_V_per_m2": 1.74, "asymmetry": 0.86, "isotope": "45Sc", "quadrupole_coupling_size_MHz": 9.25, "highest_NQR_line_MHz": 1.83}, "Sc5": {"Vzz_1e21_V_per_m2": 1.39, "asymmetry": 0.21, "isotope": "45Sc", "quadrupole_coupling_size_MHz": 7.37, "highest_NQR_line_MHz": 1.57}, "Sc6": {"Vzz_1e21_V_per_m2": -1.45, "asymmetry": 0.09, "isotope": "45Sc", "quadrupole_coupling_size_MHz": 7.74, "highest_NQR_line_MHz": 1.66}, "Zr1": {"Vzz_1e21_V_per_m2": -4.94, "asymmetry": 0.53, "isotope": "91Zr", "quadrupole_coupling_size_MHz": 21.0, "highest_NQR_line_MHz": 6.01}, "Zr2": {"Vzz_1e21_V_per_m2": -5.47, "asymmetry": 0.31, "isotope": "91Zr", "quadrupole_coupling_size_MHz": 23.3, "highest_NQR_line_MHz": 6.85}, "Zr3": {"Vzz_1e21_V_per_m2": 6.63, "asymmetry": 0.82, "isotope": "91Zr", "quadrupole_coupling_size_MHz": 28.2, "highest_NQR_line_MHz": 7.69}, "In": {"Vzz_1e21_V_per_m2": 15.6, "asymmetry": 0.46, "Vzz_axis": "along b (towards a neighbouring In)", "isotope": "115In", "quadrupole_coupling_size_MHz": 292, "highest_NQR_line_MHz": 47.8}}}, "ground_state": {"method": "r²SCAN", "program": "dft", "energy_above_hull_meV_per_atom": 75, "magnetic_order": "ferromagnetic", "kind_of_order_is_decided_in_this_method": false}, "notes_on_the_results": {"notes": ["By Löwdin's projections, In's p orbital along the axis of Vzz holds 0.71 electrons, and the two across it 1.04 each on average. These counts move charge from anions to cations, so they compare only between sites with like neighbours, and to about 0.03 electron. In our tests such counts followed large changes of a gradient, but not always those of about 10%.", "At Sc1, Sc2, Sc3, Sc4, Sc5, Sc6, Zr1, Zr2 and Zr3, a coarser mesh of k-points may change the gradient by up to a quarter, or by 0.04 × 10²¹ V/m² where it is small.", "Where the asymmetry is near 1, Vzz's sign and axis say little.", "The remaining notes are on the crystal's structure and ground state.", "The magnetic order is undecided, since the lowest states are too close to rank with confidence. DFT often gives a metal weak moments that the real one lacks, so this one's may not be real."]}, "run_times": {"this_property": ["r²SCAN single point with electric field gradients, 2 runs (20 atoms, spin-polarised): 4.3 min (192 k-points) and 6.0 min (420 k-points) on 16 vCPUs (Intel Xeon).", "r²SCAN single point (20 atoms, 192 k-points, spin-polarised): 5.4 min on 16 vCPUs (Intel Xeon).", "Together these used 4.2 vCPU-hours."]}}